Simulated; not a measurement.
{"formula": "CsTiSbO4", "space_group": "P2_1/m", "property": "spin–orbit splittings at the band edges", "method": {"name": "r²SCAN with spin–orbit coupling", "program": "dft", "known_error": "In our tests on 11 semiconductors with no atom heavier than tellurium, r²SCAN's split-off energies were typically 5% under the measured ones (in Carrier and Wei, arXiv:cond-mat/0403409), while its gaps are usually too narrow, and its spin splittings have had only one test against measurement (Sakano et al., arXiv:1205.3005)."}, "notes": ["The bands, and so the gap, were made self-consistent with spin–orbit coupling, with no atom moved.", "The crystal has an inversion, which with time reversal keeps every level twofold, so no band's spins are split.", "Coordinates of k are in the reciprocal axes of the conventional cell.", "The remaining notes are on the crystal's structure and ground state.", "In a wide-gap oxide of Ti, V, Nb, Ta, Mo or W, the gap in r²SCAN+rVV10 is typically 0 to 15% below the measured edge of absorption, by our tests."], "caution": "The crystal's structure or ground state is in some doubt; see the notes after the results.", "values": {"r²SCAN_gap_without_the_coupling_eV": 3.6, "r²SCAN_gap_with_the_coupling_eV": 3.59, "valence_top_at": "zone-boundary point k = (0.5, 0, −0.5)", "conduction_bottom_at": "near k = (0.5, 0.33, −0.5)", "valence_spin_splitting_meV": 0, "valence_spin_splitting_coefficient_α_eV_Å": 0, "conduction_spin_splitting_meV": 0, "conduction_spin_splitting_coefficient_α_eV_Å": 0}, "structure": {"cell": {"a": 6.815, "b": 6.085, "c": 7.806, "beta": 123.03}, "sites": [["Cs", "2e", 0.3278, 0.25, 0.5087], ["Ti", "2e", 0.6924, 0.25, 0.2612], ["Sb", "2e", 0.0744, 0.25, 0.8613], ["O", "2e", 0.3799, 0.25, 0.1478], ["O", "2e", 0.8, 0.25, 0.5257], ["O", "4f", 0.2031, 0.0026, 0.7917]], "relaxed_in": "r²SCAN+rVV10", "starting_structure": "a calculated one from the Alexandria database"}, "ground_state": {"method": "r²SCAN+rVV10", "program": "dft", "energy_above_hull_meV_per_atom": 56, "magnetic_order": "none"}, "notes_on_the_results": {"notes": ["Without the coupling, neither edge is a threefold level that lies clear of the other bands, so no split-off energy is given.", "The remaining notes are on the crystal's structure and ground state.", "The crystal's relaxation moved far from the starting structure."]}, "run_times": {"this_property": ["r²SCAN single point, 2 runs (14 atoms): 10 s (36 k-points) and 22 s (150 k-points) on 4 vCPUs (Intel Xeon).", "r²SCAN single point with band energies (14 atoms, 36 k-points, bands at 90 k-points): 8 s on 16 vCPUs (AMD EPYC).", "r²SCAN single point with band energies (14 atoms, 36 k-points, bands at 39 k-points): 21 s on 4 vCPUs (Intel Xeon).", "r²SCAN+SOC single point with band energies (14 atoms, 36 k-points, with a search for the band edges over many further k-points): 12 s on 16 vCPUs (Intel Xeon).", "Together these used 8.9 vCPU-minutes."]}}